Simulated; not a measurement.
{"formula": "ZrSiO4", "space_group": "I4_1/a", "property": "point defect", "of": {"defect": "Al on Si's site"}, "method": {"name": "r²SCAN supercell at one k-point, searched from several starting structures in PBEsol, corrected for its size, and set against HSE06's band edges", "program": "VASP 6.6.1, with our DFT code for the band edges and the permittivity, and pydefect 0.10.1 for the correction", "known_error": "Twenty-four acceptors' levels were 0.26 eV from measured ones on average, and mostly too deep, and localised holes were up to 0.8 eV too deep; formation energies were 0.5 eV off for Schottky and Frenkel pairs, nearly all in halides, and a like calculation of neutral oxygen vacancies was 0.8 eV off."}, "notes": ["Charges from +3 to −1 were calculated, in a supercell of 96 atoms whose images lie 9.5 Å apart. There, at one mean-value k-point, away from Γ, VASP relaxed 14 defect structures with PBEsol, and then, with r²SCAN, the best at each charge that the defect held. A relaxation stops, often at its first step in the second functional, once it is predicted to gain under 4 meV more in the first or 8 meV in the second, and that gain is counted. One that runs out of steps may have up to 50 meV left. The size correction (after Kumagai and Oba) uses a static permittivity of 13.6 to 15.6 by axis.", "The remaining notes are on the crystal's structure and ground state.", "The measured crystal that matches it was made under high pressure, and may be only metastable at normal pressure.", "A real form can lie above another if it is made at high pressure or temperature. DFT can also misrank two forms, as r²SCAN puts rutile above anatase, and hcp Co above bcc.", "The gap in r²SCAN is typically 20 to 30% too narrow, by our tests."], "caution": "Some of these results are doubtful; see the notes after them.", "values": {"host_band_gap_eV": 5.98, "stable_charges": [1, 0, -1], "transition_levels": [{"charges": "+1/0", "above_valence_band_eV": null, "below_conduction_band_eV": null}, {"charges": "0/-1", "above_valence_band_eV": 1.01, "below_conduction_band_eV": 4.97, "kind": "hole localised at the defect"}], "formation_energy_with_fermi_level_at_valence_band_top_eV": {"+2": 1.86, "+1": 1.57, "0": 1.7, "-1": 2.71}, "formation_energy_with_fermi_level_in_mid_gap_eV": -0.28, "growth_for_these_energies": {"favours_the_defect": "most", "chemical_potentials_from_elements_at_0_K_eV": {"Al": -6.64, "Si": -6.86}, "in_equilibrium_with": ["the phases into which the crystal would decompose, in its place", "O₂ gas at 1000 K and 1 bar", "solid ZrO₂ from the Materials Project", "solid Al₂SiO₅ from the Materials Project"]}, "unpaired_electrons": {"+1": 0, "0": 1, "-1": 0}, "capture_of_a_carrier": {"charge_before": 0, "captures": "electron", "zero_phonon_line_eV": 4.97, "relaxation_energy_eV": 1.07, "mean_phonon_energy_meV": 64, "huang_rhys_factor": 16.7, "classical_barrier_to_nonradiative_capture_eV": 3.55, "emission_peak_if_radiative_eV": 3.9, "emission_width_at_300_K_eV": 0.67}}, "structure": {"origin_choice": 2, "cell": {"a": 4.739, "c": 10.534}, "sites": [["Zr", "4a", 0, 0.25, 0.125], ["Si", "4b", 0, 0.25, 0.625], ["O", "16f", 0.1569, 0.0087, 0.2977]], "relaxed_in": "r²SCAN", "starting_structure": "a measured one from the Crystallography Open Database"}, "ground_state": {"method": "r²SCAN", "program": "our DFT code", "energy_above_hull_meV_per_atom": 69, "magnetic_order": "none"}, "notes_on_the_results": {"notes": ["Aligned by the mean electrostatic potential, HSE06's valence-band top lies 0.83 eV below r²SCAN's, and its conduction-band bottom 0.41 eV above r²SCAN's, whose gap is 4.74 eV with the supercell's settings. Unless it is said below, a deep level stays put while those edges move, so its depth changes by that edge's shift.", "The level (+1/0) isn't settled, since if the localised hole comes out too deep, it comes out too near the valence band. The crossing (+1/−1) doesn't depend on that, and lies 0.57 eV above the valence-band top. At the level (0/−1) the hole is localised on a single O (one with 1 Al and 2 Zr neighbours). Its energy is taken from the orbital that it empties, in the distorted cell with that orbital filled, since r²SCAN would spread it out, and moves with the valence-band top from r²SCAN to HSE06.", "At a charge of −1, it has 4 O at 1.77 Å, where Si had 4 O at 1.65 Å. At a charge of +1, it has 5 O at 1.70 to 1.92 Å, where Si had 4 O at 1.65 Å, and lies 0.6 Å off the site, and one O atom has moved 0.9 Å off its site. At a charge of 0 the defect has the localised hole. 68% of its orbital is on one O, with 14% in all on two more O nearby. The first O's bond to Al, of 1.77 Å, lengthens by 0.08 Å, and its 2 bonds to Zr, of 2.06 to 2.18 Å, lengthen by between 0.10 and 0.14 Å.", "These energies put the crystal 28 meV per atom above its competing phases of other formulas, which is within the functional's error, so it is taken as level with them, which narrows the chemical potentials' range or fixes them.", "At a charge of 0 the defect can capture an electron from the conduction-band bottom, which frees 4.97 eV. The atoms then move, by 1.8 amu^½ Å in mass-weighted distance, and give 1.07 eV to phonons, so the emission peaks at 3.90 eV. Of that relaxation, 0.33 eV is the correction for the cell's size, mostly for the ions' polarisation beyond it. The motion and its forces are only those within the cell. By the forces that set off that motion, the phonons' mean energy is 64 meV, and so the Huang–Rhys factor is 17. That makes the band 0.62 eV wide at half its height in the cold, and 0.67 eV at 300 K. The two states' parabolas cross 3.5 eV up, which is the classical barrier to capture without light. Any error in HSE06's gap passes into these energies. Stiff modes rule the phonons' mean energy, so the Huang–Rhys factor is a lower bound. The electron is taken from its band's edge, though by this method it first traps itself in this crystal, by 0.70 eV, which would lower the zero-phonon line by as much. In our tests in GaN, this method's emission peaks were 0.15 to 0.9 eV too low.", "By this method a hole also traps itself in the perfect crystal, by 0.44 eV, so no more than the rest of its depth binds it to the defect.", "These numbers aren't settled, and are only for information. Counted from the valence-band top, the runs put the level (+1/0) at 0.13 eV.", "O₂ is taken as no richer than at 1000 K and 1 bar, and all else is at 0 K. With the Fermi level less than 3.27 eV below the conduction-band bottom its energy is below zero, so it would form until it had pushed the Fermi level back.", "At a charge of +2, where it isn't stable, the last carriers may be the band's own, which only so small a cell holds near the defect. This Al has no valence electron left to give once the defect's charge is −1, so at +1 the further holes are on the host's atoms, some of which may have formed a new bond. Only the nearest neighbours are listed, so longer bonds may be left out. HSE06 often makes so wide a gap too narrow, by a few tenths of an eV or, in the widest, by over 2 eV, so levels may lie further from one edge or both than is given, and one just inside the true gap may be missed. The edges' error also passes into the formation energies of charged states, and of those with a shallow or localised carrier.", "The remaining notes are on the crystal's structure and ground state.", "The crystal lies 69 meV per atom above another structure of this formula, a measured one (COD 9005518) in space group I4_1/amd."]}, "run_times": {"this_property": ["Our DFT code, r²SCAN single point (12 atoms, 75 k-points): 5 s on 4 vCPUs (AMD EPYC).", "Our DFT code, HSE06 single point with band energies (12 atoms, 4×4×4 k-mesh, bands at 2 k-points): 21 s on 16 vCPUs (AMD EPYC).", "Our DFT code, r²SCAN single point with band energies (12 atoms, 147 k-points, bands at 4 k-points): 6 s on 4 vCPUs (AMD EPYC).", "Our DFT code, r²SCAN DFPT Γ-point phonons, permittivity and Born charges with their ground state (12 atoms, 75 k-points, further k-points of its own for the field's response): 12 s on 16 vCPUs (AMD EPYC).", "pydefect, finite-size charge corrections, 19 runs: 2 to 5 s each on 4 vCPUs, summing to 58 s.", "Its runs, timed or not, include those on the perfect crystal, and any on an element, but not those behind its hull of competing phases."]}}